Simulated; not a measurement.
{"material": "amorphous Zr₀.₉Sn₀.₁O₂ on 4H-SiC", "family": "amorphous insulators on GaN and silicon carbide", "design": {"channel": "4H-SiC", "host": "Zr", "guest": "Sn", "share": 0.1, "nitrogen": 0}, "what": "one cell of amorphous Zr₀.₉Sn₀.₁O₂", "formula": "Sn3Zr30O66", "method": "Quenched from the melt with the learned potential PET-MAD, which also gave the vibrations, and relaxed with its cell in r²SCAN (our DFT code). The gap with vibrations is from one snapshot, so its difference from the gap at rest is noisy. A gap is at Γ. It passes over one filled level for every 20 anions, and up to as many empty ones that are spread over fewer than ten atoms. The optical permittivity is from r²SCAN in VASP.", "check_against_measurements": {"summary": "Barriers for holes were compared with 18 photoemission values from three groups, mostly of simple oxides on GaN. A change of insulator within one group's values was 0.63 eV off, against 1.03 eV for predicting no change, but among the metal oxides alone it was hardly better than predicting no change. Barriers for electrons failed the same check (1.6 eV off, no better than no change), and oxynitrides, the interface's own dipole and the other properties are unchecked.", "properties": {"barrier for holes": {"bar": "missed, with an error in a change of 0.63 eV, where 0.5 was allowed and predicting no change gives 1.03", "least_change_taken_as_resolved": "0.65 eV"}}, "failed": {"barrier for electrons": "an error in a change of 1.63 eV, against a bar of 0.50 and 1.60 for predicting no change"}}, "known_limit": "Against 12 measured cases on GaN and SiC, ten of this method's conduction edges were within about 0.8 eV, as often high as low. MgO's was about 3 eV too low, and that of an oxide of Al and Ti 1.5 eV too high. So a change in the barrier for electrons between insulators was no better than predicting none.", "caveats": ["By our own rule, a cell is partly crystallised if its cations' strongest Bragg peak is over half a perfect crystal's. Glassy ones have 0.15 to 0.4 of it, and some lie between.", "The hybrid's gaps of these glasses can miss those of real films by about 2 eV either way. Silica's is 9.9 eV against a measured 8.9 (Afanas'ev and Stesmans, 2000), and MgO's barriers on GaN are 2.3 eV for holes and 0.1 for electrons, against a measured 1.2 and 2.8 (Supardan and colleagues, 2019)."], "quench_ps": 14.1, "partly_crystallised": false, "density_g_cm3": 5.427, "optical_permittivity_zz": 4.453, "gap_ev": {"r2scan": 3.714, "hse06": 4.773, "dielectric_dependent_pbe0": 5.287, "dielectric_dependent_pbe0_with_vibrations": 4.631}, "cations": {"Sn": {"anions_around": 5.667, "median_bond_angstrom": 2.056}, "Zr": {"anions_around": 6.667, "median_bond_angstrom": 2.128}}, "largest_force_left_ev_angstrom": 0.05, "structure_from_learned_potential": {"lattice_angstrom": [[10.827, 0.0, 0.0], [0.0, 10.827, 0.0], [0.0, 0.0, 10.827]], "sites_fractional": [["O", 0.412, 0.2744, 0.6223], ["O", 0.0262, 0.3089, 0.8977], ["O", 0.582, 0.8819, 0.4202], ["Sn", 0.4779, 0.5033, 0.3373], ["Zr", 0.519, 0.4735, 0.9021], ["O", 0.8393, 0.9429, 0.6082], ["Zr", 0.7094, 0.2367, 0.9658], ["Zr", 0.883, 0.9501, 0.1651], ["O", 0.2301, 0.7228, 0.0709], ["O", 0.9312, 0.9168, 0.9684], ["Zr", 0.4315, 0.9873, 0.3363], ["O", 0.9146, 0.5376, 0.1128], ["O", 0.8189, 0.1918, 0.8029], ["Zr", 0.7089, 0.2137, 0.3264], ["O", 0.8617, 0.5932, 0.7779], ["O", 0.6325, 0.4068, 0.3175], ["O", 0.3239, 0.8277, 0.2906], ["Zr", 0.7498, 0.4893, 0.4613], ["O", 0.63, 0.0581, 0.7333], ["O", 0.3411, 0.7766, 0.5285], ["Zr", 0.3151, 0.9981, 0.9283], ["Zr", 0.6548, 0.9645, 0.5774], ["O", 0.3225, 0.5875, 0.2645], ["O", 0.7544, 0.2896, 0.1473], ["O", 0.6562, 0.5972, 0.9763], ["O", 0.4484, 0.042, 0.5243], ["O", 0.5512, 0.3707, 0.0601], ["O", 0.1684, 0.5673, 0.5409], ["Zr", 0.9907, 0.226, 0.7253], ["O", 0.272, 0.0949, 0.3726], ["Zr", 0.5898, 0.237, 0.6561], ["O", 0.0722, 0.78, 0.4029], ["Zr", 0.0079, 0.5961, 0.6451], ["O", 0.4463, 0.8695, 0.9765], ["Sn", 0.7046, 0.6843, 0.8131], ["Zr", 0.228, 0.844, 0.6737], ["Zr", 0.9881, 0.9463, 0.4758], ["O", 0.8987, 0.6011, 0.4893], ["O", 0.3445, 0.1753, 0.9097], ["Zr", 0.7279, 0.4811, 0.1282], ["O", 0.5566, 0.1207, 0.0243], ["O", 0.0961, 0.5466, 0.3063], ["Zr", 0.2288, 0.6888, 0.3986], ["Zr", 0.2652, 0.4241, 0.6273], ["Zr", 0.0217, 0.3034, 0.4424], ["Zr", 0.0824, 0.823, 0.0006], ["O", 0.4041, 0.5941, 0.9949], ["O", 0.1643, 0.4713, 0.0182], ["O", 0.979, 0.3855, 0.6085], ["O", 0.1576, 0.9732, 0.5484], ["O", 0.0276, 0.0184, 0.2894], ["O", 0.9869, 0.1467, 0.5243], ["O", 0.0983, 0.2845, 0.2645], ["O", 0.6245, 0.7831, 0.6588], ["O", 0.0557, 0.7728, 0.6584], ["O", 0.8484, 0.3461, 0.3819], ["Zr", 0.2453, 0.6189, 0.8939], ["Zr", 0.8414, 0.0001, 0.8202], ["O", 0.3091, 0.006, 0.7328], ["O", 0.5891, 0.3082, 0.8298], ["Zr", 0.6656, 0.7692, 0.2977], ["O", 0.55, 0.6298, 0.2089], ["O", 0.7734, 0.0597, 0.0034], ["O", 0.5998, 0.6238, 0.449], ["O", 0.5329, 0.8783, 0.194], ["O", 0.7949, 0.4089, 0.9535], ["O", 0.4005, 0.5144, 0.5114], ["O", 0.8446, 0.8334, 0.3499], ["O", 0.1305, 0.5012, 0.7689], ["O", 0.2076, 0.3067, 0.4963], ["O", 0.5336, 0.1535, 0.2854], ["O", 0.379, 0.3636, 0.2571], ["O", 0.6755, 0.3868, 0.5875], ["O", 0.7095, 0.8554, 0.8774], ["O", 0.0099, 0.0486, 0.7682], ["O", 0.3334, 0.6711, 0.7318], ["O", 0.1588, 0.0048, 0.0421], ["Zr", 0.951, 0.6655, 0.2917], ["Zr", 0.1771, 0.1106, 0.2116], ["O", 0.05, 0.6616, 0.9157], ["O", 0.7736, 0.6005, 0.2817], ["O", 0.3557, 0.0573, 0.1563], ["O", 0.9988, 0.7924, 0.1651], ["Zr", 0.9651, 0.491, 0.9392], ["O", 0.7418, 0.833, 0.1305], ["Zr", 0.6171, 0.9386, 0.0273], ["Zr", 0.4827, 0.6698, 0.6045], ["Zr", 0.4018, 0.7379, 0.1346], ["Sn", 0.4444, 0.2258, 0.1345], ["O", 0.343, 0.4349, 0.8266], ["O", 0.1861, 0.2482, 0.7215], ["O", 0.2176, 0.8319, 0.863], ["O", 0.2522, 0.2659, 0.0952], ["Zr", 0.2903, 0.1278, 0.5703], ["O", 0.7815, 0.0624, 0.267], ["O", 0.6807, 0.1444, 0.5049], ["Zr", 0.2192, 0.3097, 0.9033], ["Zr", 0.2055, 0.4307, 0.1992], ["O", 0.5699, 0.571, 0.7465]]}, "structure_after_r2scan": {"lattice_angstrom": [[11.279, -0.106, 0.038], [-0.106, 10.472, -0.147], [0.038, -0.147, 10.751]], "sites_fractional": [["O", 0.4011, 0.2929, 0.6356], ["O", 0.0216, 0.3141, 0.8957], ["O", 0.5668, 0.8765, 0.4324], ["Sn", 0.4781, 0.498, 0.3275], ["Zr", 0.5078, 0.463, 0.8922], ["O", 0.8339, 0.9115, 0.6354], ["Zr", 0.7106, 0.2325, 0.9503], ["Zr", 0.8787, 0.96, 0.1558], ["O", 0.2325, 0.7237, 0.0802], ["O", 0.9475, 0.925, 0.9708], ["Zr", 0.4309, 0.0004, 0.342], ["O", 0.9084, 0.5459, 0.1098], ["O", 0.832, 0.1749, 0.8062], ["Zr", 0.706, 0.2079, 0.3151], ["O", 0.866, 0.5991, 0.7748], ["O", 0.6307, 0.4033, 0.3081], ["O", 0.32, 0.8407, 0.2899], ["Zr", 0.7462, 0.4881, 0.4538], ["O", 0.6253, 0.0565, 0.7194], ["O", 0.3441, 0.7818, 0.5273], ["Zr", 0.3402, 0.004, 0.9381], ["Zr", 0.6709, 0.9563, 0.5727], ["O", 0.3248, 0.5902, 0.2738], ["O", 0.7524, 0.2849, 0.1375], ["O", 0.65, 0.5866, 0.9639], ["O", 0.4524, 0.0789, 0.524], ["O", 0.563, 0.3695, 0.049], ["O", 0.1669, 0.5755, 0.5313], ["Zr", 0.9963, 0.2169, 0.7291], ["O", 0.2704, 0.0991, 0.3793], ["Zr", 0.572, 0.2261, 0.6353], ["O", 0.0631, 0.7996, 0.4126], ["Zr", 0.0131, 0.5898, 0.6421], ["O", 0.4531, 0.8607, 0.9823], ["Sn", 0.7025, 0.6692, 0.8029], ["Zr", 0.2475, 0.8442, 0.6841], ["Zr", 0.0014, 0.9286, 0.5538], ["O", 0.9035, 0.5903, 0.4881], ["O", 0.3605, 0.2043, 0.9479], ["Zr", 0.7251, 0.4825, 0.1184], ["O", 0.5596, 0.1069, 0.0123], ["O", 0.0982, 0.5795, 0.2881], ["Zr", 0.2188, 0.7084, 0.3919], ["Zr", 0.276, 0.446, 0.6307], ["Zr", 0.0116, 0.2946, 0.4491], ["Zr", 0.0958, 0.8315, 0.0139], ["O", 0.4012, 0.5913, 0.996], ["O", 0.1595, 0.4806, 0.0145], ["O", 0.9714, 0.3777, 0.6175], ["O", 0.1774, 0.9767, 0.5708], ["O", 0.0122, 0.0644, 0.2346], ["O", 0.9862, 0.1289, 0.5261], ["O", 0.1182, 0.3084, 0.2999], ["O", 0.6304, 0.7729, 0.6566], ["O", 0.0677, 0.7785, 0.6632], ["O", 0.8461, 0.3351, 0.3829], ["Zr", 0.2463, 0.6201, 0.8972], ["Zr", 0.8472, 0.9811, 0.8284], ["O", 0.3375, 0.0055, 0.7463], ["O", 0.5937, 0.3021, 0.8147], ["Zr", 0.6644, 0.7726, 0.3], ["O", 0.548, 0.6261, 0.2041], ["O", 0.7724, 0.0512, 0.0018], ["O", 0.5999, 0.6208, 0.4439], ["O", 0.5336, 0.8797, 0.201], ["O", 0.7991, 0.4065, 0.9459], ["O", 0.4045, 0.5126, 0.5027], ["O", 0.8284, 0.8313, 0.3646], ["O", 0.1325, 0.5013, 0.7608], ["O", 0.1913, 0.3064, 0.5321], ["O", 0.5307, 0.1633, 0.2823], ["O", 0.3762, 0.3652, 0.2265], ["O", 0.6607, 0.3803, 0.5693], ["O", 0.7136, 0.8436, 0.8787], ["O", 0.0056, 0.0224, 0.7424], ["O", 0.3338, 0.658, 0.7226], ["O", 0.1807, 0.0094, 0.0313], ["Zr", 0.9415, 0.6785, 0.2968], ["Zr", 0.1792, 0.1219, 0.2126], ["O", 0.0563, 0.6705, 0.9148], ["O", 0.7714, 0.5979, 0.2819], ["O", 0.358, 0.0655, 0.1577], ["O", 0.9951, 0.8052, 0.1701], ["Zr", 0.9633, 0.4984, 0.9394], ["O", 0.7428, 0.816, 0.1285], ["Zr", 0.6237, 0.9259, 0.0345], ["Zr", 0.485, 0.6754, 0.5924], ["Zr", 0.4032, 0.7371, 0.1381], ["Sn", 0.4557, 0.2248, 0.1199], ["O", 0.3315, 0.4347, 0.8295], ["O", 0.1802, 0.2088, 0.7488], ["O", 0.2337, 0.8279, 0.8713], ["O", 0.1964, 0.2673, 0.0951], ["Zr", 0.2874, 0.1403, 0.5773], ["O", 0.7436, 0.0408, 0.247], ["O", 0.6868, 0.1333, 0.4941], ["Zr", 0.2091, 0.3083, 0.91], ["Zr", 0.2012, 0.4442, 0.1977], ["O", 0.5583, 0.5651, 0.7393]]}, "run_times": ["r²SCAN and HSE06 on the channel's crystal in our DFT code (8 atoms): 8 s on 16 vCPUs (Intel Xeon).", "melt, quench and vibrations of the glass with PET-MAD, 6 runs (99 atoms): 1,696 to 2,419 s each on 4 vCPUs (AMD EPYC).", "r²SCAN relaxation of the glass in our DFT code, 6 runs (99 atoms): 115 to 508 s each on 16 vCPUs (AMD EPYC, Intel Xeon).", "levels of the glass in our DFT code, once with HSE06 and twice with dielectric-dependent PBE0, 6 runs (99 atoms): 220 to 436 s each on 16 vCPUs (AMD EPYC, Intel Xeon).", "melt and quench of the insulator on the channel with PET-MAD, 10 runs (273 atoms): 1,148 to 1,526 s each on 16 vCPUs (AMD EPYC).", "r²SCAN relaxation of the stack in our DFT code, 10 runs (369 atoms): 301 to 759 s each on 16 vCPUs (Intel Xeon)."]}